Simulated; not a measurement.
{"formula": "La5ZnGa4", "space_group": "P4/mmm", "property": "relaxed structure and formation energy", "method": {"name": "r²SCAN", "program": "dft", "known_error": "On alloys and other crystals with few anions or none in our tests, it missed measured formation enthalpies by 0.05 eV per atom and volumes by 1.5% on average. Its competing phases and elements may have used any of our builds. Put on one zero, their energies agreed within 0.13 meV per atom in nine of ten, but about one magnetic run in fifty ended in another state."}, "notes": ["A learned potential took the relaxation's first steps, and DFT finished it. No distortion of lower symmetry was looked for, except any that an order of spins or orbitals brings, so the crystal may be unstable against one.", "The hull is built from a list of measured and predicted phases of these elements, in the same method. Most of those were relaxed by a learned potential and then loosely by DFT, which in a few left the potential's cell as it was.", "The states at the Fermi level are averaged over about 0.1 eV.", "A label such as La1 counts that element's sites, in the structure's order.", "The formation energy is relative to double hcp La, hcp Zn and α-Ga.", "Our list of phases has no other structure of this formula, so none was compared."], "structure": {"cell": {"a": 3.744, "c": 19.116}, "sites": [["La", "1a", 0, 0, 0], ["La", "2g", 0, 0, 0.2004], ["La", "2g", 0, 0, 0.4], ["Zn", "1d", 0.5, 0.5, 0.5], ["Ga", "2h", 0.5, 0.5, 0.1002], ["Ga", "2h", 0.5, 0.5, 0.3031]], "relaxed_in": "r²SCAN", "before_relaxation": {"source": "a calculated one from the Alexandria database", "space_group": "P4/mmm", "cell": {"a": 3.749, "c": 19.047}, "sites": [["La", "1a", 0, 0, 0], ["La", "2g", 0, 0, 0.2002], ["La", "2g", 0, 0, 0.3996], ["Zn", "1d", 0.5, 0.5, 0.5], ["Ga", "2h", 0.5, 0.5, 0.1], ["Ga", "2h", 0.5, 0.5, 0.3024]]}}, "values": {"formation_energy_eV_per_atom": -0.562, "energy_above_hull_meV_per_atom": 59, "cohesive_energy_eV_per_atom": 3.81, "band_gap_eV": 0.0, "states_at_fermi_level_per_eV_per_atom": 0.76, "unenhanced_sommerfeld_coefficient_mJ_per_K2_per_mol_of_atoms": 1.79, "density_g_per_cm3": 6.44, "volume_Å3_per_atom": 26.8, "magnetic_order": "none", "dimensions_of_bonding": 3, "is_polar": false, "nearest_neighbours_Å": {"La–Ga": 3.23, "La–Zn": 3.27}, "neighbours": {"La1": "8 Ga at 3.27 Å and 6 La (4 at 3.74 and 2 at 3.83 Å)", "La2": "8 Ga (4 at 3.27 and 4 at 3.30 Å) and 6 La (4 at 3.74, 1 at 3.82 and 1 at 3.83 Å)", "La3": "4 Ga at 3.23 Å, 4 Zn at 3.27 Å and 6 La (4 at 3.74 and 2 at 3.82 Å)", "Zn": "8 La at 3.27 Å", "Ga1": "8 La at 3.27 Å", "Ga2": "8 La (4 at 3.23 and 4 at 3.30 Å)"}, "shortest_distances_of_other_pairs_Å": {"Zn–Zn": 3.74, "Ga–Ga": 3.74, "Zn–Ga": 3.76}, "lowest_mixture_of_other_formulas": [{"formula": "LaGa", "space_group": "Cmcm", "share_of_atoms": 0.65, "formation_energy_eV_per_atom": -0.69, "structure_is_from": "the Materials Project"}, {"formula": "La5Ga3", "space_group": "P4/ncc", "share_of_atoms": 0.2, "formation_energy_eV_per_atom": -0.557, "structure_is_from": "the Materials Project"}, {"formula": "LaZn2", "space_group": "Imma", "share_of_atoms": 0.15, "formation_energy_eV_per_atom": -0.4, "structure_is_from": "the Materials Project"}], "energy_above_that_mixture_meV_per_atom": 59}, "notes_on_the_results": {"notes": ["The relaxed crystal is itself among the listed phases, one from Alexandria.", "No lower state came from starting with parallel or opposed spins."]}, "run_times": {"relaxation_and_ground_state": ["The learned potential PET-MAD, first guess at the structure, which DFT may not use (10 atoms): 17 s on 4 vCPUs (AMD EPYC).", "r²SCAN single point, 10 runs (10 atoms): from 9 s (162 k-points, light settings) to 44 s (128 k-points, spin-polarised, light settings) on 4 vCPUs (AMD EPYC), summing to 3.8 min.", "r²SCAN single point, 4 runs (20 atoms, spin-polarised, light settings): from 11 s (64 k-points) to 25 s (98 k-points) on 16 vCPUs (AMD EPYC), summing to 66 s.", "r²SCAN relaxation (10 atoms, 144 k-points, 5 steps): 10 s on 16 vCPUs (AMD EPYC).", "r²SCAN single point with band energies (10 atoms, 162 k-points, bands at 100 k-points): 8 s on 16 vCPUs (AMD EPYC).", "Together these used 39 vCPU-minutes."]}}